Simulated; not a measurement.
{"formula": "NaAsS2", "space_group": "P2_1/c", "property": "relaxed structure and ground state", "method": {"name": "r²SCANh", "program": "dft", "in_general": "The crystal is relaxed with density functional theory in a plane-wave PAW code, using r²SCANh, a hybrid of r²SCAN with a tenth of exact exchange, with spin. DFT starts from a learned potential's guess (PET-MAD or PET-OMat) where that lies near the starting structure, and from the starting structure too where the guess goes far. A few collinear magnetic orders are tried wherever a moment survives, and the relaxation keeps the starting symmetry unless such an order lowers it. All this is at 0 K, for perfectly ordered crystals, without zero-point energy, spin–orbit coupling, a Hubbard U or long-range dispersion forces. Here r²SCAN relaxes each crystal first and searches its magnetic orders. r²SCANh then relaxes it again on a coarser k-mesh, and its energy is corrected to the usual mesh by the change that r²SCAN shows between the two. That leaves an error of about 2 meV per atom in an insulator, and up to 20 in a metal. Where both functionals give a crystal no moments and a gap of over 0.15 eV, and r²SCAN shows that the coarser mesh displaces its structure, that is corrected in the same way."}, "structure": {"cell": {"a": 5.856, "b": 11.523, "c": 5.597, "beta": 90.74}, "sites": [["Na", "4e", -0.0011, 0.1246, 0.2627], ["As", "4e", 0.4445, 0.1446, 0.7502], ["S", "4e", 0.0757, 0.1259, 0.7642], ["S", "4e", 0.4929, 0.6616, 0.1584]], "relaxed_in": "r²SCANh", "starting_structure": "a measured one from the Crystallography Open Database", "before_relaxation": {"space_group": "P2_1/c", "cell": {"a": 5.859, "b": 11.291, "c": 5.569, "beta": 92.95}, "sites": [["Na", "4e", 0.0095, 0.1246, 0.2687], ["As", "4e", 0.4606, 0.1416, 0.7779], ["S", "4e", 0.0922, 0.1242, 0.7753], ["S", "4e", 0.4768, 0.6607, 0.1303]]}}, "values": {"volume_Å3_per_atom": 23.6, "density_g_per_cm3": 2.85, "formation_energy_eV_per_atom": -0.722, "band_gap_eV": 2.06, "least_direct_gap_eV": 2.06, "magnetic_order": "none"}, "measured": ["Measured at an unlisted temperature: a = 5.859 Å, b = 11.291 Å, c = 5.569 Å and β = 92.95° (Palazzi and Jaulmes, Acta Crystallographica B 33, 908, 1977; COD 2107325). The relaxed volume is 2.6% larger. In the measured cell, the relaxed fractional coordinates put every atom within 0.18 Å of its measured place."], "notes_on_the_results": {"notes": ["Relaxed NaAsS₂: space group P2_1/c, 16 atoms in the primitive cell, 23.60 Å³ per atom, 2.85 g/cm³", "Neighbours: Na has 6 S at 2.83 to 3.03 Å [NaS₆ octahedron, angles 73 to 108°]. As has 3 S (1 at 2.17, 1 at 2.32 and 1 at 2.33 Å) [AsS₃ trigonal pyramid]. S1 has 1 As at 2.17 Å and 4 Na at 2.83 to 2.92 Å. S2 has 2 As at 2.32 and 2.33 Å (106° apart) and 2 Na at 2.95 and 3.03 Å. The shortest Na–Na distance is 3.91 Å.", "DFT ends in this structure both from the starting structure and from a learned potential's guess. Those two relaxations were in r²SCAN, from whose result r²SCANh went on.", "Formation energy: −0.722 eV per atom, from bcc Na (space group Im-3m), grey As (space group R-3m) and orthorhombic S₈ (space group Fddd).", "Magnetism: no moments.", "r²SCAN had relaxed the crystal to 23.65 Å³ per atom.", "Band gap (r²SCANh): 2.06 eV, direct, at the zone-boundary point k = (0.5, 0, 0). On this structure r²SCAN's gap is 1.56 eV, and direct. Here k is in the reciprocal axes of the conventional cell."]}, "run_times": {"this_calculation": ["r²SCAN single point, 3 runs (16 atoms): from 10 s (16 k-points) to 28 s (24 k-points, spin-polarised) on 4 vCPUs (Intel Xeon), summing to 64 s.", "r²SCAN single point, 2 runs (16 atoms, 100 k-points): 6 to 10 s each on 16 vCPUs.", "r²SCAN relaxation (16 atoms, 24 k-points, 8 steps): 12 s on 16 vCPUs (Intel Xeon).", "r²SCAN relaxation (16 atoms, 16 k-points, 6 steps): 23 s on 4 vCPUs (Intel Xeon).", "r²SCANh relaxation (16 atoms, 16 k-points, 5 steps): 27 s on 16 vCPUs (AMD EPYC).", "r²SCAN single point with band energies (16 atoms, 24 k-points, bands at 77 k-points): 18 s on 16 vCPUs (Intel Xeon).", "r²SCAN single point with band energies (16 atoms, 24 k-points, bands at 5 k-points): 18 s on 4 vCPUs (Intel Xeon).", "r²SCANh single point with band energies (16 atoms, 24 k-points, bands at 2 k-points): 48 s on 16 vCPUs (Intel Xeon).", "Together these used 39 vCPU-minutes."]}}